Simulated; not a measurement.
{"material": "amorphous B₂Si₂O₇ on 4H-SiC", "family": "amorphous insulators on GaN and silicon carbide", "design": {"channel": "4H-SiC", "host": "B", "guest": "Si", "share": 0.5, "nitrogen": 0}, "what": "band alignment of amorphous B₂Si₂O₇ on 4H-SiC(0001)", "method": "The line-up is the mean of 10 stacks in r²SCAN, and the insulator's edges are the median of 6 vibrating cells in dielectric-dependent PBE0. All were quenched with the learned potential PET-MAD. The channel's edges are HSE06's, with spin–orbit coupling. The code is our DFT code, but for the channel's lattice and spin–orbit shift and the permittivity, which are VASP's. The interfaces are abrupt, with no interlayer. A stack has a gap if r²SCAN gives it over 0.3 eV at its one k-point. The others are averaged in, and the barriers are unsound if they are the majority. The optical permittivity is from r²SCAN in VASP.", "check_against_measurements": {"summary": "Barriers for holes were compared with 18 photoemission values from three groups, mostly of simple oxides on GaN. A change of insulator within one group's values was 0.63 eV off, against 1.03 eV for predicting no change, but among the metal oxides alone it was hardly better than predicting no change. Barriers for electrons failed the same check (1.6 eV off, no better than no change), and oxynitrides, the interface's own dipole and the other properties are unchecked.", "properties": {"barrier for holes": {"bar": "missed, with an error in a change of 0.63 eV, where 0.5 was allowed and predicting no change gives 1.03", "least_change_taken_as_resolved": "0.65 eV"}}, "failed": {"barrier for electrons": "an error in a change of 1.63 eV, against a bar of 0.50 and 1.60 for predicting no change"}}, "known_limit": "Against 12 measured cases on GaN and SiC, ten of this method's conduction edges were within about 0.8 eV, as often high as low. MgO's was about 3 eV too low, and that of an oxide of Al and Ti 1.5 eV too high. So a change in the barrier for electrons between insulators was no better than predicting none.", "caveats": ["By our own rule, a cell is partly crystallised if its cations' strongest Bragg peak is over half a perfect crystal's. Glassy ones have 0.15 to 0.4 of it, and some lie between.", "The hybrid's gaps of these glasses can miss those of real films by about 2 eV either way. Silica's is 9.9 eV against a measured 8.9 (Afanas'ev and Stesmans, 2000), and MgO's barriers on GaN are 2.3 eV for holes and 0.1 for electrons, against a measured 1.2 and 2.8 (Supardan and colleagues, 2019)."], "against_photoemission": "This very pair wasn't compared. In the check's SiO₂ on 4H-SiC, the insulator's conduction edge over the channel's valence edge is 0.13 eV above one group's measured value, and the barrier for holes is 0.88 eV above one group's measured value. This design may miss by another amount.", "percent_of_stacks_with_a_gap": 90.0, "channel_gap_ev": 3.137, "values": {"electron_barrier_ev": 3.812, "hole_barrier_ev": 3.477, "insulator_gap_ev": 10.426, "density_g_cm3": 1.89, "optical_permittivity": 2.024}, "standard_errors_of_sampling": {"electron_barrier_ev": 0.157, "hole_barrier_ev": 0.166, "insulator_gap_ev": 0.081, "density_g_cm3": 0.034, "optical_permittivity": 0.024}, "partly_crystallised_but_counted_with_the_rest": {"stacks": "0 of 10", "cells_of_the_glass": "0 of 6"}, "definitions": "The barrier for holes is the channel's valence edge less the insulator's, and that for electrons is the insulator's conduction edge less the channel's. By our own rule, the glass's valence edge passes over one filled level for every 20 anions, which in oxides usually puts it 0.2 to 0.7 eV under the highest, and with nitrogen can put it further. Its conduction edge passes over up to as many empty levels that are spread over fewer than ten atoms.", "run_times": ["r²SCAN and HSE06 on the channel's crystal in our DFT code (8 atoms): 8 s on 16 vCPUs (Intel Xeon).", "melt, quench and vibrations of the glass with PET-MAD, 6 runs (121 atoms): 1,122 to 1,188 s each on 4 vCPUs (Intel Xeon).", "r²SCAN relaxation of the glass in our DFT code, 6 runs (121 atoms): 136 to 361 s each on 16 vCPUs (AMD EPYC, Intel Xeon).", "levels of the glass in our DFT code, once with HSE06 and twice with dielectric-dependent PBE0, 6 runs (121 atoms): 180 to 384 s each on 16 vCPUs (AMD EPYC, Intel Xeon).", "melt and quench of the insulator on the channel with PET-MAD, 10 runs (290 atoms): 1,179 to 2,809 s each on 16 vCPUs (AMD EPYC).", "r²SCAN relaxation of the stack in our DFT code, 10 runs (386 atoms): 188 to 384 s each on 16 vCPUs (AMD EPYC, Intel Xeon)."]}